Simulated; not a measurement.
{"formula": "AlN", "space_group": "P6_3mc", "property": "point defect", "of": {"defect": "interstitial Fe"}, "method": {"name": "HSE06 supercell at one k-point, with the atoms relaxed from where r²SCAN left them after a search in PBEsol, and corrected for its size, with r²SCAN's changes of energy in a larger supercell of 156 atoms", "program": "VASP 6.6.1, with our DFT code for the band gap and the permittivities, and pydefect 0.10.1 for the correction", "known_error": "Twelve levels of V to Ni in five semiconductors, none an oxide or halide, lay 0.2 eV too near the valence band on average and up to 0.75; those tests had no larger supercell and no relaxation in the hybrid. This method failed a later check on impurities of many sorts, though it would have passed without the cases in Ge. It missed 11 of 52 measured levels, and we allowed at most a fifth. With each missed one put at a band edge, it was off by 17% of the gap on average, and a guess of mid-gap by 24%. That leaves out 54 more, which it hadn't settled or hadn't been run for. Of the 33 in hosts other than Ge it missed 2, and was off by 9%, against that guess's 24%."}, "notes": ["Charges from +4 to −4 were calculated, in a supercell of 64 atoms whose images lie 9.6 Å apart. There, at one mean-value k-point, away from Γ, VASP relaxed 35 defect structures with PBEsol, and then, with r²SCAN, the best at each charge that the defect held. A relaxation stops, often at its first step in the second functional, once it is predicted to gain under 4 meV more in the first or 8 meV in the second, and that gain is counted. One that runs out of steps may have up to 50 meV left. The size correction (after Kumagai and Oba) uses a static permittivity of 7.7 to 9.1 by axis.", "VASP then relaxed the perfect cell and nine of the defect's structures in HSE06, on the same lattice. The perfect cell's atoms hardly moved. The valence-band top is the perfect cell's highest level, moved by r²SCAN's step from its k-point to the true top, and the gap of 5.6 eV is HSE06's by our DFT code.", "Only its likeliest places were calculated, so a lower one may have been missed. Only the nearest neighbours are listed, so longer bonds may be left out.", "The remaining notes are on the crystal's structure and ground state.", "The gap in r²SCAN is typically 20 to 30% too narrow, by our tests."], "caution": "Some of these results are doubtful; see the notes after them.", "values": {"host_band_gap_eV": 5.6, "stable_charges": [3, 2, 1, 0], "transition_levels": [{"charges": "+3/+2", "above_valence_band_eV": 0.14, "below_conduction_band_eV": 5.46}, {"charges": "+2/+1", "above_valence_band_eV": 2.08, "below_conduction_band_eV": 3.52}, {"charges": "+1/0", "above_valence_band_eV": 4.08, "below_conduction_band_eV": 1.52}], "capture_of_a_carrier": {"charge_before": 0, "captures": "hole", "zero_phonon_line_eV": 4.08, "relaxation_energy_eV": 0.9, "mean_phonon_energy_meV": 73, "huang_rhys_factor": 12.4, "classical_barrier_to_nonradiative_capture_eV": 2.8, "emission_peak_if_radiative_eV": 3.18, "emission_width_at_300_K_eV": 0.64}}, "structure": {"cell": {"a": 3.107, "c": 4.979}, "sites": [["Al", "2b", "1/3", "2/3", 0], ["N", "2b", "1/3", "2/3", 0.3816]], "relaxed_in": "r²SCAN", "starting_structure": "a measured one from the Crystallography Open Database"}, "ground_state": {"method": "r²SCAN", "program": "our DFT code", "energy_above_hull_meV_per_atom": 0, "magnetic_order": "none"}, "notes_on_the_results": {"notes": ["With r²SCAN, VASP also relaxed the states that are stable or nearly so in a larger supercell, of 156 atoms whose images lie 12.3 Å apart, and corrected them likewise. That changed their energies by −0.17 eV at +3, −0.08 eV at +2, −0.06 eV at +1, −0.02 eV at 0 and 0.00 eV at −1. HSE06 wasn't run in that cell, and its energies at those charges are given the same changes.", "As the Fermi level rises through the gap, the defect's charge goes from +3 to +2, then +1, then 0. (+3/+2) lies 0.14 eV above the valence-band top and 5.46 eV below the conduction-band bottom. (+2/+1) lies 2.08 eV above the valence-band top and 3.52 eV below the conduction-band bottom. (+1/0) lies 4.08 eV above the valence-band top and 1.52 eV below the conduction-band bottom. No negative state was found to be stable in the gap (though the crossing (0/−1) lies only 0.12 eV inside the conduction band).", "Counting from the valence-band top, the study from r²SCAN's energies, in the same gap, has (+3/+2) at 0.47 eV; (+2/+1) at 2.42 eV; (+1/0) at 3.81 eV; (0/−1) at 5.51 eV.", "At a charge of +2, it has 6 N at 2.07 to 2.14 Å and 3 Al at 2.19 Å. At a charge of +1, with three unpaired electrons and 92% of the atoms' spin on one Fe, it has 6 N at 2.05 to 2.38 Å and 6 Al at 2.24 to 2.44 Å. At a charge of +3, with one unpaired electron and 92% of the atoms' spin on one Fe, it has 6 N at 2.00 to 2.14 Å and 3 Al at 2.23 Å. At a charge of 0, with two unpaired electrons and 93% of the atoms' spin on one Fe, it has 3 N at 2.03 Å and 6 Al at 2.26 to 2.30 Å.", "The defect's own relaxation in HSE06 gained 0.02 eV at +4, 0.01 eV at +3, 0.01 eV at +2, 0.01 eV at +1, 0.01 eV at 0, 0.01 eV at −1, 0.01 eV at −2, 0.03 eV at −3 and 0.02 eV at −4.", "At a charge of 0 the defect can capture a hole from the valence-band top, which frees 4.08 eV. The atoms then move, by 1.9 amu^½ Å in mass-weighted distance, and give 0.90 eV to phonons, so the emission peaks at 3.18 eV. Of that relaxation, 0.26 eV is the correction for the cell's size, mostly for the ions' polarisation beyond it. The motion and its forces are only those within the cell. By the forces that set off that motion, the phonons' mean energy is 73 meV, and so the Huang–Rhys factor is 12. That makes the band 0.60 eV wide at half its height in the cold, and 0.64 eV at 300 K. The two states' parabolas cross 2.8 eV up, which is the classical barrier to capture without light. Any error in HSE06's gap passes into these energies. Stiff modes rule the phonons' mean energy, so the Huang–Rhys factor is a lower bound. This isn't the light of a transition within Fe's own d or f shells, which wasn't calculated. In our one test, HSE06 put the emission of C in GaN 0.6 eV too low.", "Where Fe has a partly filled d or f shell, its levels are less sure, since its starting structures and spins come from semilocal functionals, and a hybrid too can misplace such a shell. That near the valence-band top, and at so high a charge, (+3/+2) may not lie in the gap at all, given the error of the correction for the cell's size.", "HSE06 often makes so wide a gap too narrow, by a few tenths of an eV or, in the widest, by over 2 eV, so levels may lie further from one edge or both than is given, and one just inside the true gap may be missed.", "The functionals r²SCAN, HSE06 and DD-RSH-CAM agree that this defect can turn positive (a donor level), but not on whether it can also turn negative (an acceptor level): in r²SCAN it is stable at a charge of +3, +2, +1, 0 and −1; in HSE06 and DD-RSH-CAM at +3, +2, +1 and 0. A level counts here however deep it is, and needn't dope the crystal. Of the levels that can be compared, (+1/0) differs most: r²SCAN, HSE06 and DD-RSH-CAM put it 68%, 73% and 86% of the way up their gaps, and differ by 18% of the gap. These results aren't independent: each hybrid starts from r²SCAN's structures and spins and tries no other charge, and r²SCAN takes HSE06's band edges.", "Across a series of dopants between the atoms in this crystal, r²SCAN, HSE06 and DD-RSH-CAM mostly agree on the trend of the levels that all three give as values. Among 12 dopants, 110 pairs of those levels have the same charges and lie at least 5% of the gap apart in some functional, and all three put 99 of these pairs in the same order. That leaves out any level that one of them doesn't settle, on which they may agree less. On whether a dopant can turn positive, negative, both or neither anywhere in the gap, they agree for 7 of the 10 whose stable charges all three give.", "The remaining notes are on the crystal's structure and ground state.", "Only estimates put some other structures of this formula higher, so one may still be lower. They rest partly on a stored DFT result in our DFT code's r²SCAN, and partly on structures that a learned potential relaxed, and DFT didn't."]}, "run_times": {"this_property": ["Our DFT code, r²SCAN single point (4 atoms, 320 k-points): 4 s on 4 vCPUs (AMD EPYC).", "Our DFT code, HSE06 single point (4 atoms, 144 k-points): 3 s on 16 vCPUs (AMD EPYC).", "Our DFT code, r²SCAN single point with band energies (4 atoms, 600 k-points, bands at 4 k-points): 4 s on 4 vCPUs (AMD EPYC).", "Our DFT code, r²SCAN DFPT Γ-point phonons, permittivity and Born charges with their ground state (4 atoms, 320 k-points, further k-points of its own for the field's response): 8 s on 4 vCPUs (Intel Xeon).", "pydefect, finite-size charge corrections, 58 runs: 2 to 3 s each on 4 vCPUs (AMD EPYC), summing to 2.2 min.", "Its runs, timed or not, include those on the perfect crystal, and the semilocal search for the defect's structures."]}}